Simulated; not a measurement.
{"formula": "NdCo2Si2", "space_group": "I4/mmm", "property": "plasma frequency and Fermi velocity", "method": {"name": "r²SCAN", "program": "Our DFT code and BoltzTraP2 26.3.1", "known_error": "In our tests on 28 metals, its plasma frequencies missed the measured ones by 13% in the median and were mostly too high, most of all in the magnets Fe and FeSn, at 1.7 and 2.6 times the measured."}, "notes": ["BoltzTraP2 interpolated the bands from 625 irreducible k-points. The sums over the Fermi surface are at 300 K, without spin–orbit coupling. The plasma frequency is Drude's, unscreened. All electrons are taken to have one mean free path λ, which isn't calculated. Correlations that make electrons heavier are left out.", "The remaining notes are on the crystal's structure and ground state.", "Nd is calculated as trivalent, with its 4f electrons held in the core, so their moment and levels are left out. Its PAW file is pslibrary's, regenerated with an added f projector that was set by agreement with VASP.", "r²SCAN puts the magnetic metals Cr, Fe and Co too low in energy beside many of their compounds, so one that has been made can seem unstable, most of all where that element is among its competing phases."], "values": {"plasma_frequency_eV": 4.09, "rms_fermi_velocity_1e5_m_per_s": 4.67, "resistivity_times_mean_free_path_1e-16_ohm_m2": 14.6, "lowest_plasma_frequency_eV": 3.4, "highest_plasma_frequency_eV": 5.2, "resistivity_times_mean_free_path_along_best_axis_1e-16_ohm_m2": 10.1, "resistivity_times_mean_free_path_along_worst_axis_1e-16_ohm_m2": 18.9}, "structure": {"cell": {"a": 3.91, "c": 10.004}, "sites": [["Nd", "2a", 0, 0, 0], ["Co", "4d", 0, 0.5, 0.25], ["Si", "4e", 0, 0, 0.3651]], "relaxed_in": "r²SCAN", "starting_structure": "a measured one from the Crystallography Open Database"}, "ground_state": {"method": "r²SCAN", "program": "our DFT code", "energy_above_hull_meV_per_atom": 5, "magnetic_order_without_4f_moments": "none"}, "notes_on_the_results": {"notes": ["The plasma frequency is 3.40 eV in the ab plane and 5.20 along c, with a root mean square of 4.09.", "The resistivity times λ is 18.9 × 10⁻¹⁶ Ω m² in the ab plane and 10.1 along c, with a harmonic mean of 14.6.", "The remaining notes are on the crystal's structure and ground state.", "The crystal lies 5 meV per atom above another structure of this formula, one from the Materials Project in space group I4/mmm, which starts out like this one and relaxes to a lower minimum."]}, "run_times": {"this_property": ["Our DFT code, r²SCAN single point with band energies, 4 runs (5 atoms, 576 k-points): from 7 s (bands at 100 k-points) to 12 s (bands at 320 k-points) on 4 vCPUs (AMD EPYC), summing to 39 s.", "Our DFT code, r²SCAN single point with band energies (5 atoms, 576 k-points, bands at 625 k-points): 8 s on 16 vCPUs (AMD EPYC).", "BoltzTraP2, band interpolation and Boltzmann transport, 3 runs (5 atoms, 6 bands): from 5 s (100 irreducible k-points) to 8 s (625 irreducible k-points) on 4 vCPUs (AMD EPYC), summing to 19 s.", "Together these used 6.0 vCPU-minutes."]}}